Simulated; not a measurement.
{"formula": "Tm3Ru", "space_group": "Pnma", "property": "orbital make-up of the electronic states", "method": {"name": "r²SCAN, with Löwdin's projections of the states", "program": "our DFT code", "known_error": "In our tests on 61 crystals, our DFT code and VASP agreed within 0.05 eV on a centre and 1 point on a share nine times in ten, but another choice of orbitals often changes a share by 10 to 60% of itself, and typically moves a centre by 0.1 eV, or by 0.3 for an early metal's d and 0.7 for a metal's p."}, "notes": ["Our DFT code projects the states on free atoms' orbitals, made orthogonal by Löwdin's method, and our own script averages over energy, so counts and shares are approximate.", "A shell's centre is the mean energy of the middle 80% of its filled states, over all its element's atoms, and its marks are the means around their 10% and 90% points. Its count includes its share of the bonds, so a formally empty shell has one too.", "Energies are from the Fermi level, and states are counted down to −12 eV, or −17 for Tm 5d. A shell may have gaps between its marks, so its centre is a mean and needn't be a level. Weight in a distant band can pull a mark far out, and the centre too.", "Densities of states are of both spins, and are converged to about 5%, except beside narrow peaks and in dips. Those at the Fermi level are averaged over about 0.1 eV, so beside a steep edge they take in its tail.", "The rest of the states lies in shells that aren't named, such as most elements' outer s, or in no orbital, as between the atoms. Most metals' empty p shells aren't projected on, so their neighbours' counts and shares take in part of that weight.", "The d shell of Tm is wide enough to take in part of the neighbours' states, so its weight in the filled states and at the Fermi level can be too high.", "The remaining notes are on the crystal's structure and ground state.", "Tm is calculated as trivalent, with its 4f electrons held in the core, so their moment and levels are left out. Its PAW file is pslibrary's, regenerated with an added f projector that was set by agreement with VASP."], "structure": {"cell": {"a": 7.191, "b": 8.942, "c": 6.191}, "sites": [["Tm", "4c", 0.0431, 0.25, 0.1295], ["Tm", "8d", 0.1759, 0.064, 0.6694], ["Ru", "4c", 0.3859, 0.25, 0.9667]], "relaxed_in": "r²SCAN", "starting_structure": "a calculated one from the Materials Project"}, "values": {"filled_shells": {"Tm 5d": {"electrons_per_atom": 2.0, "centre_eV": -1.8, "lower_mark_eV": -3.1, "upper_mark_eV": -0.3}, "Ru 4d": {"electrons_per_atom": 7.6, "centre_eV": -2.21, "lower_mark_eV": -3.0, "upper_mark_eV": -1.4}}, "states_at_the_fermi_level_per_eV_per_atom": null, "mean_states_per_eV_per_atom_in_ranges_from_the_fermi_level": {"−1.5 to 0 eV": 0.63, "−0.3 to 0 eV": 0.64, "0 to 0.3 eV": 0.74, "0 to 1.5 eV": 1.04}, "shares_at_the_fermi_level_percent": null, "states_at_the_fermi_level_per_eV_per_atom_of_its_element": null}, "ground_state": {"method": "r²SCAN", "program": "our DFT code", "energy_above_hull_meV_per_atom": 0, "magnetic_order_without_4f_moments": null}, "notes_on_the_results": {"notes": ["Within 1.5 eV of the Fermi level the density of states, per eV and atom and averaged over about 0.1 eV, is highest (1.32) at +1.30 eV. Within 1.5 eV of the Fermi level it is lowest (0.42) at −0.95 eV.", "The remaining notes are on the crystal's structure and ground state.", "In r²SCAN the crystal came out without moments, but a metal with much Tm can have a lower state with weak 5d moments, as the element has. Its formation energy, and any height above the hull, would then be slightly too high."]}, "run_times": {"this_property": ["Our DFT code, r²SCAN single point with density of states (16 atoms, 120 k-points, 792-point k-mesh for the density of states): 49 s on 16 vCPUs (AMD EPYC)."]}}